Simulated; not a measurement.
{"material": "amorphous SiO₂/largely crystalline HfO₂ with an oxide layer of 50% Lu and 50% Nb", "family": "dipole layers between amorphous silica and largely crystalline hafnia", "design": {"dopant": "Nb", "codopant": "Lu", "share": 50}, "added_cations_1e14_per_cm2": {"Lu": 3.63, "Nb": 3.63}, "method": "Learned potentials made this structure. NEP89 quenched the two films, and PET-MAD relaxed them, and then, with every mass set to 25 u, melted the middle of the stack at 5000 K, held it at 3200 K for 4.5 ps, cooled it to 1400 K in 9 ps and then to 100 K, and relaxed it. r²SCAN at 500 eV (PAW, Γ point, dipole correction) then relaxed it for up to 12 steps, towards 0.12 eV/Å. Atoms tagged 0 stayed where the potentials put them, and those tagged 2 moved as one body. The undoped stacks' and crystalline oxides' values were calculated beforehand in the DFT code, with the same PAW files. A threshold shift is the vacuum step of a blank, which is the same stack with a layer of HfO₂, less this stack's.", "check_against_measurements": "This method missed its check: for six elements, differences between mean shifts were 0.32 V off, where 0.25 was allowed and predicting no change gives 0.44. That supports a large change's direction, and not its size. The other quantities are unchecked. No measured shift was compared for Lu. No measured shift was compared for Nb.", "limits": "There is no silicon channel, gate metal or fixed charge, and the layer was put at the interface by hand. The potentials have no explicit long-range electrostatics. PET-MAD's energies favour large dipoles more than r²SCAN's do, so it probably exaggerates differences between layers. The slab's free faces can set its gap. The melt's height is fixed by an assumed volume for each oxide, which the added thickness mostly repeats.", "note": "This is one small glass. Its step scatters from glass to glass by 0.6 to 1.2 V, depending on the layer, so only the mean of many is a prediction. A state's shares are as the DFT code divides it among the atoms, and another division would give other shares.", "zero_of_the_shifts": "The blank only adds HfO₂ to HfO₂, which should shift nothing, yet its vacuum step lies 0.26 ± 0.05 V from that of the stack with no layer, for an unknown cause. So the zero of these shifts is unsure by about that much, and those from the blank were mostly more negative than the measured ones.", "threshold_shift_of_all_cells_V": {"mean": 0.104, "standard_error": 0.074, "cells": 128, "mean_from_the_stack_with_no_layer": 0.369}, "r2SCAN": {"vacuum_step_hafnia_less_silica_eV": -1.032, "slab_gap_eV": 3.403, "highest_filled_state_shares": {"O": 0.95, "Si": 0.0, "Hf": 0.05, "Lu": 0.0, "Nb": 0.0}, "lowest_empty_state_shares": {"O": 0.31, "Si": 0.0, "Hf": 0.05, "Lu": 0.01, "Nb": 0.62}, "threshold_shift_V": -0.527, "largest_force_left_eV_per_angstrom": 0.352, "dopants": {"Lu": {"effective_coordination_number": 5.44, "oxygen_bond_angstrom": 2.227, "share_of_its_oxygens_on_Si": 0.19, "share_of_its_oxygens_on_Hf": 0.62}, "Nb": {"effective_coordination_number": 4.39, "oxygen_bond_angstrom": 1.9, "share_of_its_oxygens_on_Si": 0.06, "share_of_its_oxygens_on_Hf": 0.59}}, "Si_O_Si_bridges": 46, "oxygens_on_one_Si": 4, "O_O_bonds": 0}, "structure_from_the_learned_potentials": {"cell_angstrom": [10.5, 10.5, 30.0], "elements": "O O Si O O O O Si Si O O Si O O O Si O O Si Si Si O O Si O O O Si O O Si Si O O O O O Si Si O O O Si Si O O Si O O Si O O O O O O O O O Si O Si Si O O O O Si Si O O Si O Hf O Hf O Hf Hf O O Hf Hf O O O O Hf O O O O O O O Hf O Hf O Hf O Hf O O Hf O O Hf O O O Hf O Hf O O O O O Hf O O O Hf O O O O Hf Hf O Hf Hf Hf O O O Hf O O O O O Hf Lu O O O O Lu O Lu O Nb O O O O O Lu Nb Nb O Nb O O O O", "tags": "011101000101001110010010000011001100010010101110111010100001101011110111112211121121222211222112111112122111222222221111121112121221121222211222111111111111111111111111", "positions_angstrom": [[2.293, 9.936, 7.425], [7.756, 0.58, 10.294], [6.168, 8.314, 12.165], [3.413, 4.298, 11.285], [10.026, 10.475, 7.63], [9.933, 6.583, 12.326], [7.614, 9.796, 6.321], [3.198, 8.731, 6.831], [0.568, 2.601, 8.898], [4.039, 1.667, 12.545], [9.346, 1.275, 5.533], [3.702, 1.186, 11.061], [1.461, 1.271, 8.906], [9.196, 4.045, 5.665], [5.924, 3.547, 12.28], [6.532, 6.523, 9.971], [7.294, 7.26, 12.767], [6.15, 9.936, 8.477], [1.002, 10.329, 8.325], [7.396, 3.405, 12.966], [3.392, 6.002, 7.707], [3.493, 7.612, 7.984], [8.189, 4.807, 12.829], [0.441, 7.893, 6.03], [5.853, 1.203, 6.515], [0.282, 7.858, 7.672], [1.754, 5.787, 7.774], [6.083, 5.442, 6.972], [8.043, 6.154, 10.491], [4.985, 0.263, 10.607], [0.398, 6.431, 8.482], [9.341, 2.633, 6.454], [5.513, 5.626, 10.819], [3.582, 2.276, 9.866], [2.081, 8.043, 5.759], [0.166, 2.857, 7.356], [4.703, 9.292, 6.349], [3.091, 3.807, 9.786], [6.062, 10.117, 6.861], [10.09, 9.16, 5.449], [4.438, 5.545, 13.235], [6.029, 2.026, 8.976], [3.534, 6.893, 13.161], [9.2, 10.286, 6.225], [0.782, 9.455, 9.653], [1.484, 3.786, 9.513], [0.918, 10.073, 11.141], [9.614, 5.577, 7.887], [10.159, 0.522, 11.528], [4.841, 4.684, 11.929], [9.728, 2.421, 9.837], [6.267, 6.156, 8.415], [4.569, 8.03, 12.598], [4.55, 5.86, 6.506], [2.364, 0.267, 11.252], [10.116, 6.56, 5.519], [7.469, 5.895, 6.199], [5.995, 3.833, 6.976], [8.076, 2.392, 7.434], [6.258, 0.553, 9.652], [2.784, 9.876, 14.126], [9.087, 5.544, 6.31], [8.965, 1.473, 10.941], [3.85, 4.76, 8.677], [0.814, 8.728, 12.032], [2.2, 6.64, 12.242], [6.261, 8.046, 10.527], [0.778, 7.145, 11.633], [6.465, 2.39, 7.458], [8.294, 2.312, 12.156], [0.619, 6.681, 10.06], [8.374, 6.223, 12.102], [6.482, 4.618, 20.811], [8.094, 0.265, 20.464], [4.623, 0.444, 22.541], [8.115, 1.706, 24.12], [7.757, 7.014, 19.023], [1.099, 6.042, 20.263], [9.571, 0.007, 17.067], [6.361, 2.857, 24.549], [6.756, 1.662, 20.111], [4.846, 3.472, 16.314], [9.861, 4.292, 23.018], [9.77, 9.537, 20.904], [4.622, 5.694, 22.536], [9.868, 0.415, 24.494], [1.112, 0.449, 22.537], [4.617, 6.953, 24.117], [0.092, 3.175, 15.498], [3.084, 7.299, 14.665], [9.87, 8.107, 24.547], [8.118, 8.422, 22.734], [4.62, 8.421, 22.729], [4.735, 7.58, 17.982], [8.242, 4.005, 18.934], [4.616, 1.706, 24.12], [6.367, 9.708, 20.92], [2.913, 3.403, 19.224], [9.235, 8.297, 17.003], [6.198, 3.362, 19.283], [8.658, 5.526, 16.23], [1.112, 1.707, 24.119], [7.927, 0.765, 16.161], [1.112, 3.173, 22.728], [1.114, 6.957, 24.114], [1.371, 8.07, 20.055], [1.065, 4.024, 18.294], [10.102, 2.986, 19.32], [6.372, 0.416, 24.492], [4.615, 3.168, 22.725], [2.864, 5.664, 24.479], [9.868, 9.544, 23.021], [8.111, 5.699, 22.537], [2.863, 4.287, 23.015], [8.112, 3.172, 22.73], [1.106, 5.697, 22.534], [5.153, 0.118, 18.367], [2.51, 4.559, 20.781], [6.488, 2.665, 17.32], [9.608, 8.219, 19.206], [5.047, 1.251, 15.557], [2.865, 8.104, 24.546], [3.192, 4.315, 15.417], [4.887, 0.466, 20.343], [1.566, 1.924, 19.7], [6.366, 5.664, 24.493], [10.027, 4.468, 20.768], [6.365, 8.106, 24.551], [3.015, 8.255, 18.8], [6.371, 9.539, 23.023], [8.123, 0.449, 22.539], [1.005, 0.136, 20.344], [8.242, 5.587, 20.365], [6.364, 4.291, 23.02], [9.655, 1.942, 17.673], [9.863, 2.858, 24.547], [2.865, 0.415, 24.488], [8.117, 6.954, 24.121], [2.864, 2.856, 24.545], [9.718, 6.933, 20.764], [8.262, 9.898, 18.67], [1.117, 8.424, 22.723], [9.862, 5.665, 24.49], [2.868, 9.54, 23.02], [4.711, 0.136, 13.681], [0.283, 7.623, 14.919], [0.41, 9.926, 18.561], [2.355, 8.479, 16.935], [6.188, 9.088, 16.183], [6.633, 7.14, 17.149], [2.957, 2.594, 17.171], [3.511, 6.33, 16.523], [10.448, 6.502, 18.381], [1.575, 3.748, 16.354], [7.185, 3.084, 14.534], [1.296, 5.66, 16.306], [4.4, 2.378, 20.07], [9.741, 1.48, 20.514], [6.386, 9.751, 12.798], [8.417, 3.182, 16.221], [1.667, 8.944, 15.187], [10.098, 6.64, 16.454], [2.613, 6.32, 18.762], [6.158, 0.311, 16.75], [5.524, 5.434, 16.247], [4.589, 4.198, 18.257], [0.476, 10.3, 15.677], [3.07, 9.956, 20.381]]}, "structure_after_r2SCAN": {"cell_angstrom": [10.5, 10.5, 30.0], "elements": "O O Si O O O O Si Si O O Si O O O Si O O Si Si Si O O Si O O O Si O O Si Si O O O O O Si Si O O O Si Si O O Si O O Si O O O O O O O O O Si O Si Si O O O O Si Si O O Si O Hf O Hf O Hf Hf O O Hf Hf O O O O Hf O O O O O O O Hf O Hf O Hf O Hf O O Hf O O Hf O O O Hf O Hf O O O O O Hf O O O Hf O O O O Hf Hf O Hf Hf Hf O O O Hf O O O O O Hf Lu O O O O Lu O Lu O Nb O O O O O Lu Nb Nb O Nb O O O O", "tags": "011101000101001110010010000011001100010010101110111010100001101011110111112211121121222211222112111112122111222222221111121112121221121222211222111111111111111111111111", "positions_angstrom": [[2.293, 9.936, 7.425], [7.763, 0.568, 10.267], [6.349, 8.208, 12.147], [3.472, 4.267, 11.269], [10.026, 10.475, 7.63], [10.077, 6.39, 12.324], [7.614, 9.796, 6.321], [3.198, 8.731, 6.831], [0.568, 2.601, 8.898], [3.996, 1.607, 12.547], [9.346, 1.275, 5.533], [3.677, 1.164, 11.052], [1.461, 1.271, 8.906], [9.196, 4.045, 5.665], [5.962, 3.394, 12.303], [6.636, 6.416, 9.965], [7.472, 7.163, 12.738], [6.15, 9.936, 8.477], [1.002, 10.329, 8.325], [7.454, 3.295, 12.953], [3.392, 6.002, 7.707], [3.493, 7.612, 7.984], [8.223, 4.7, 12.825], [0.441, 7.893, 6.03], [5.853, 1.203, 6.515], [0.282, 7.858, 7.672], [1.754, 5.787, 7.774], [6.083, 5.442, 6.972], [8.16, 6.044, 10.461], [4.993, 0.252, 10.634], [0.398, 6.431, 8.482], [9.341, 2.633, 6.454], [5.671, 5.449, 10.798], [3.582, 2.25, 9.85], [2.081, 8.043, 5.759], [0.166, 2.857, 7.356], [4.703, 9.292, 6.349], [3.101, 3.789, 9.776], [6.062, 10.117, 6.861], [10.09, 9.16, 5.449], [4.58, 5.432, 13.208], [6.029, 2.026, 8.976], [3.698, 6.795, 13.197], [9.2, 10.286, 6.225], [0.796, 9.42, 9.623], [1.493, 3.773, 9.524], [0.931, 9.991, 11.124], [9.614, 5.577, 7.887], [10.172, 0.438, 11.492], [4.928, 4.567, 11.897], [9.74, 2.399, 9.846], [6.267, 6.156, 8.415], [4.758, 7.944, 12.656], [4.55, 5.86, 6.506], [2.37, 0.205, 11.217], [10.116, 6.56, 5.519], [7.469, 5.895, 6.199], [5.995, 3.833, 6.976], [8.076, 2.392, 7.434], [6.259, 0.551, 9.654], [2.975, 9.598, 14.127], [9.087, 5.544, 6.31], [9.0, 1.407, 10.921], [3.85, 4.76, 8.677], [0.836, 8.641, 11.997], [2.349, 6.638, 12.262], [6.349, 7.922, 10.52], [0.89, 7.06, 11.643], [6.465, 2.39, 7.458], [8.358, 2.215, 12.169], [0.702, 6.646, 10.055], [8.509, 6.09, 12.07], [6.618, 4.126, 20.598], [8.228, -0.156, 20.284], [4.739, -0.073, 22.352], [8.231, 1.189, 23.93], [7.904, 6.54, 18.86], [1.34, 5.601, 20.043], [9.679, -0.45, 16.917], [6.477, 2.34, 24.359], [6.919, 1.26, 19.902], [5.439, 3.219, 15.8], [9.977, 3.775, 22.828], [9.888, 9.022, 20.712], [4.738, 5.177, 22.346], [9.984, -0.102, 24.305], [1.227, -0.068, 22.347], [4.733, 6.436, 23.928], [0.215, 2.73, 15.336], [3.339, 7.036, 14.751], [9.986, 7.59, 24.357], [8.234, 7.905, 22.544], [4.736, 7.904, 22.539], [5.047, 7.103, 17.842], [8.402, 3.585, 18.663], [4.732, 1.189, 23.93], [6.496, 9.272, 20.726], [3.047, 2.936, 18.972], [9.274, 7.855, 16.787], [6.29, 2.941, 19.035], [8.999, 5.098, 16.063], [1.228, 1.19, 23.929], [8.113, 0.406, 15.985], [1.228, 2.656, 22.538], [1.23, 6.44, 23.924], [1.893, 7.5, 20.138], [1.168, 3.693, 18.171], [10.334, 2.508, 19.22], [6.487, -0.101, 24.302], [4.73, 2.651, 22.536], [2.98, 5.147, 24.29], [9.984, 9.027, 22.831], [8.226, 5.182, 22.347], [2.979, 3.77, 22.825], [8.228, 2.656, 22.54], [1.222, 5.18, 22.344], [5.33, -0.265, 18.182], [2.649, 4.057, 20.58], [6.677, 2.231, 17.113], [9.612, 7.753, 19.019], [5.237, 0.94, 15.338], [2.981, 7.587, 24.356], [3.531, 3.734, 15.382], [5.05, 0.077, 20.162], [1.698, 1.493, 19.588], [6.481, 5.147, 24.304], [10.093, 3.937, 20.645], [6.481, 7.589, 24.361], [3.396, 7.782, 18.776], [6.486, 9.022, 22.833], [8.239, -0.068, 22.349], [1.143, -0.341, 20.156], [8.39, 5.075, 20.186], [6.479, 3.774, 22.83], [9.813, 1.464, 17.6], [9.978, 2.341, 24.357], [2.981, -0.102, 24.298], [8.232, 6.437, 23.932], [2.98, 2.339, 24.356], [9.914, 6.419, 20.508], [8.316, 9.452, 18.492], [1.233, 7.907, 22.534], [9.977, 5.148, 24.3], [2.984, 9.023, 22.831], [4.794, -0.071, 13.459], [0.626, 7.353, 14.884], [0.484, 9.384, 18.441], [2.627, 8.262, 17.025], [6.345, 8.768, 15.961], [6.944, 6.861, 16.93], [2.628, 1.912, 17.11], [3.786, 5.762, 16.514], [10.773, 6.284, 18.171], [1.738, 3.229, 16.179], [7.218, 2.947, 14.532], [1.559, 5.211, 16.123], [4.563, 1.994, 19.858], [9.905, 0.985, 20.39], [6.6, 9.67, 12.676], [8.697, 2.808, 16.269], [1.958, 8.682, 15.292], [10.41, 6.241, 16.283], [2.892, 5.845, 18.56], [6.306, -0.026, 16.553], [5.911, 5.15, 16.021], [4.678, 3.672, 17.858], [0.667, 9.979, 15.636], [3.247, 9.594, 20.134]]}, "run_times": ["melt and quench of 2 cells with the learned potential PET-MAD, 64 runs (168 atoms): 2,389 to 7,216 s each on 4 vCPUs (AMD EPYC, Intel Xeon).", "r²SCAN relaxation, 128 runs (168 atoms): 129 to 948 s each on 16 vCPUs (AMD EPYC, Intel Xeon).", "HSE06 single point, 4 runs (168 atoms): 418 to 875 s each on 16 vCPUs (AMD EPYC, Intel Xeon)."]}